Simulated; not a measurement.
{"formula": "Rb2(C6HO4Cl2)2(C6H2O4Cl2)·6H2O", "space_group": "P-1", "property": "band gap under pressure", "method": {"name": "r²SCAN+rVV10, from cells of slightly less and more volume with the shape and atoms relaxed, at 0 K", "program": "dft", "known_error": "In our tests of r²SCAN on nine mostly stiff crystals without moments, the gap's dE/d ln V was on average 1.0 eV from the measured one and its dE/dP 7 meV per GPa, though a soft crystal's error per GPa can be many times that."}, "notes": ["The remaining notes are on the crystal's structure and ground state.", "The gap in r²SCAN+rVV10 is typically 20 to 30% too narrow, by our tests."], "caution": "The crystal's structure or ground state is in some doubt; see the notes after the results.", "structure": {"cell": {"a": 9.085, "b": 9.1, "c": 9.418, "alpha": 93.26, "beta": 97.67, "gamma": 117.9}, "sites": [["Rb", "2i", 0.1701, 0.2611, 0.0512], ["H", "2i", -0.0067, 0.3363, 0.5475], ["H", "2i", 0.0455, 0.9397, 0.7001], ["H", "2i", 0.0871, 0.2219, 0.4119], ["H", "2i", 0.162, 0.4857, 0.5195], ["H", "2i", 0.144, 0.0445, 0.3989], ["H", "2i", 0.2314, 0.4001, 0.7164], ["H", "2i", 0.3674, 0.5553, 0.8281], ["H", "2i", 0.433, 0.3697, 0.804], ["C", "2i", 0.3122, 0.7909, 0.1621], ["C", "2i", 0.312, 0.9444, 0.1365], ["C", "2i", 0.3334, 0.9862, 0.4679], ["C", "2i", 0.3564, 0.8362, 0.4933], ["C", "2i", 0.3688, 0.9141, 0.8174], ["C", "2i", 0.3713, 0.0689, 0.804], ["C", "2i", 0.4578, 0.7773, 0.1804], ["C", "2i", 0.4743, 0.1406, 0.4757], ["C", "2i", 0.4843, 0.1021, 0.1468], ["O", "2i", 0.0765, 0.1343, 0.3374], ["O", "2i", 0.1125, 0.3716, 0.5447], ["O", "2i", 0.1769, 0.952, 0.4414], ["O", "2i", 0.1826, 0.9565, 0.1061], ["O", "2i", 0.2282, 0.6986, 0.4847], ["O", "2i", 0.2446, 0.0901, 0.7807], ["O", "2i", 0.3087, 0.432, 0.8102], ["O", "2i", 0.4521, 0.6328, 0.1877], ["O", "2i", 0.4818, 0.2336, 0.1216], ["Cl", "2i", 0.1192, 0.6162, 0.1529], ["Cl", "2i", 0.1755, 0.7351, 0.7981], ["Cl", "2i", 0.4555, 0.3169, 0.4522]], "relaxed_in": "r²SCAN+rVV10", "starting_structure": "a measured one from the Crystallography Open Database"}, "values": {"gap_slope_with_pressure_meV_per_GPa": 49.3, "gap_slope_with_log_volume_eV": -1.03, "least_direct_gap_slope_with_log_volume_eV": -1.03, "hydrostatic_bulk_modulus_GPa": 20.9}, "ground_state": {"method": "r²SCAN+rVV10", "program": "dft", "energy_above_hull_meV_per_atom": 216, "band_gap_eV": 1.41, "magnetic_order": "none"}, "notes_on_the_results": {"notes": ["With 2% less and more volume (steps of 0.02 in ln V), and the shape and atoms relaxed, the pressure changes by +0.44 and −0.39 GPa, which is a bulk modulus of 20.9 GPa. Each 1% of volume changes a by 0.32%, b by 0.21% and c by 0.54%, and the angles too.", "The r²SCAN+rVV10 gap changes by +23 meV when squeezed and by −19 meV when stretched, so dE/d ln V is −1.03 eV and dE/dP is 49.3 meV per GPa.", "The gap stays direct, so the least direct gap has nearly the same slope.", "The remaining notes are on the crystal's structure and ground state.", "Its volume ends 7% smaller than in the measured structure from which it began.", "The crystal's strongest bonds, judged by their lengths, formed layers before its relaxation, and now form a three-dimensional network."]}, "run_times": {"this_property": ["r²SCAN+rVV10 relaxation in a fixed cell, 11 runs (60 atoms, 60 k-points): from 26 s (1 step) to 2.1 min (10 steps) on 16 vCPUs (AMD EPYC), summing to 14 min.", "r²SCAN+rVV10 single point with band energies, 3 runs (60 atoms, 18 k-points): from 16 s (bands at 55 k-points) to 23 s (bands at 64 k-points) on 16 vCPUs (AMD EPYC), summing to 57 s.", "Together these used 4.0 vCPU-hours."]}}